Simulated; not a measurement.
{"material": "amorphous Ge₃₁Si₂₂Te₃₀Se₁₇", "nominal_atomic_percent": {"Ge": 31.0, "Se": 17.0, "Si": 22.0, "Te": 30.0}, "how_its_cells_were_made": "A learned potential (a NEP) cooled 6 melts of about 100 atoms (starting temperature 1200 K) at 0.7 K/ps, under 0.3 GPa, and another, PET-MAD, annealed them. VASP, in r²SCAN+rVV10 without spin, then relaxed each glass's atoms and volume at 0 K. The melts were cooled under a load, which was chosen to bring six trial glasses near their measured densities. So fast a quench leaves more disorder than a real glass has, and the composition may really crystallise or unmix.", "cell": "Number 1 of 6. One cell's values scatter about the glass's.", "atoms_in_the_cell": {"Ge": 31, "Se": 17, "Si": 22, "Te": 30}, "structure": {"method": "A learned potential's quench, last relaxed in r²SCAN+rVV10 by our DFT code.", "cubic_cell_side_angstrom": 14.44, "positions_angstrom": {"Ge": [[10.68, 4.08, 5.41], [5.56, 2.99, 5.33], [5.93, 2.61, 7.93], [14.37, 6.23, 5.74], [12.43, 13.23, 5.08], [10.93, 8.4, 1.55], [4.99, 2.9, 0.23], [8.43, 4.36, 1.24], [10.82, 11.87, 9.68], [8.78, 12.13, 0.65], [9.31, 9.74, 0.22], [7.95, 12.71, 12.84], [10.63, 8.54, 5.64], [11.65, 12.94, 7.49], [5.73, 9.97, 4.97], [4.32, 10.84, 11.1], [1.2, 7.22, 3.81], [11.87, 9.55, 9.49], [5.58, 6.62, 14.1], [11.71, 9.6, 3.59], [7.09, 12.28, 2.46], [9.41, 4.9, 9.63], [0.89, 7.16, 14.17], [10.98, 11.99, 3.55], [10.59, 7.89, 8.14], [6.89, 5.91, 7.07], [3.62, 1.44, 4.67], [13.28, 8.28, 0.62], [9.2, 6.65, 2.12], [4.8, 11.29, 1.27], [6.11, 4.11, 11.23]], "Se": [[0.39, 1.88, 11.94], [0.21, 12.39, 4.92], [5.23, 7.54, 4.37], [5.55, 9.62, 7.47], [6.14, 9.48, 12.11], [11.53, 3.27, 11.89], [9.67, 9.41, 12.3], [2.89, 10.33, 4.99], [12.54, 1.14, 4.48], [8.73, 1.07, 10.03], [12.05, 6.71, 12.23], [13.42, 9.54, 7.57], [5.07, 0.37, 11.03], [2.22, 10.95, 8.49], [11.0, 0.86, 7.74], [3.16, 12.58, 2.62], [2.34, 7.56, 7.5]], "Si": [[12.72, 1.47, 11.16], [1.5, 2.67, 4.37], [0.81, 8.1, 10.7], [7.23, 1.48, 4.25], [5.86, 13.9, 13.01], [4.11, 0.18, 2.69], [7.94, 10.72, 11.56], [14.41, 1.57, 5.73], [8.69, 12.3, 4.25], [13.53, 3.41, 13.09], [6.45, 0.2, 2.37], [6.55, 1.07, 0.18], [3.28, 8.43, 3.67], [9.23, 0.12, 12.08], [6.59, 1.88, 10.24], [0.94, 9.04, 8.58], [13.09, 8.64, 11.46], [0.87, 13.96, 6.42], [14.09, 5.66, 12.68], [0.12, 3.65, 2.64], [3.38, 9.56, 7.1], [12.91, 1.22, 8.85]], "Te": [[0.89, 5.58, 10.45], [12.8, 5.14, 3.75], [3.08, 9.14, 1.27], [8.19, 7.36, 9.08], [3.79, 12.5, 13.37], [8.27, 11.29, 9.14], [13.08, 2.44, 0.95], [3.9, 4.11, 12.65], [13.31, 10.31, 13.35], [9.24, 6.41, 4.82], [8.38, 3.58, 7.39], [14.36, 2.97, 7.83], [3.32, 14.28, 6.76], [14.12, 13.37, 8.67], [8.02, 14.14, 5.92], [5.81, 4.78, 1.92], [11.68, 13.9, 12.25], [1.67, 5.5, 1.72], [14.31, 9.49, 2.79], [9.31, 2.71, 3.3], [2.92, 8.64, 11.93], [8.82, 1.89, 13.84], [2.87, 1.66, 1.0], [4.97, 4.94, 8.93], [7.66, 5.71, 12.59], [8.5, 10.14, 5.62], [2.26, 4.75, 5.53], [11.67, 5.55, 8.21], [11.21, 13.01, 1.2], [7.28, 8.34, 1.31]]}}, "density": {"method": "The volume that VASP's r²SCAN+rVV10 gave after the learned potential's quench.", "known_error": "It was about 4% under the measured density in 32 chalcogenide glasses and films.", "g_per_cm3": 4.43}, "thermal_conductivity": {"method": "Calculated by the harmonic theory of Allen and Feldman, in r²SCAN+rVV10 without spin, by our plane-wave PAW DFT code. That relaxed the cell's atoms again at its volume, to 0.003 eV/Å, and found its force constants by perturbation theory, at 300 eV and Γ. They were interpolated to 4×4×4 wavevectors, with the long-ranged forces of the Born charges. A mode's diffusivity sums its couplings to the others by the heat flux, and we gave that sum's delta function a Gaussian's standard deviation of 0.44 meV, which is four spacings of the lower half of the modes. The modes have Bose–Einstein statistics, and the structure is frozen at every temperature. Anharmonicity, the long free paths of sound waves, any electrons' heat and a film's interfaces are left out.", "known_error": "It usually reads low, and it failed its check on changes. For about 35 chalcogenide glasses and films at room temperature, it gave a median of about 0.75 of the measured value, and 0.6 to 1.15 for eight in ten. Most bulk selenides read about 0.7, as did Ge₂Sb₂Te₅, the best-measured film, while one laboratory's films and two Te-rich glasses mostly read high. It followed the changes among bulk Ge–Ga–Se glasses, but among like tellurides it did worse than assuming none. Other temperatures are unchecked, and many such glasses soften or crystallise below 600 K.", "at_300_k_w_per_m_k": 0.161, "along_x_y_and_z_at_300_k_w_per_m_k": [0.15, 0.153, 0.18], "by_temperature_w_per_m_k": {"100 K": 0.144, "150 K": 0.153, "200 K": 0.157, "250 K": 0.16, "300 K": 0.161, "400 K": 0.162, "500 K": 0.163, "600 K": 0.163}}, "dielectric_response": {"method": "Perturbation theory in r²SCAN+rVV10 by our DFT code, on one shifted k-point, with the ions' part from the harmonic modes at Γ. One soft mode can dominate that part in a cell.", "known_error": "These weren't checked against measurements, and defect levels in a quenched cell's gap can inflate them. In 99 chalcogenide cells the electronic constant was a median 6% above that of a method in VASP, and the static one 9%. In this cell, the program warned that the k-points may be too few for this response.", "electronic_dielectric_constant": 12.9, "static_dielectric_constant": 20.2, "mean_born_charges_e": {"Ge": 1.24, "Se": -1.71, "Si": 1.51, "Te": -1.43}}, "run_times": ["r²SCAN+rVV10 relaxation, perturbation theory with a field and Allen–Feldman sums in our DFT code (100 atoms): 1,032 s on 16 vCPUs (AMD EPYC)."]}